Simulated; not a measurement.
{"formula": "Ti5Pd6Al", "space_group": "Cmmm", "property": "a calculation that gave no result", "of": {"calculation": "magnetocrystalline anisotropy", "settings": {"functional": "r2SCAN", "self-consistent": false}}, "method": {"name": "magnetocrystalline anisotropy, for the crystal as relaxed in r²SCAN", "program": "dft"}, "notes": ["The remaining notes are on the crystal's structure and ground state.", "r²SCAN can give a metal moments that are too large, or that the real one lacks, and can choose the wrong order."], "caution": "The crystal's structure or ground state is in some doubt; see the notes after the results.", "structure": {"cell": {"a": 4.009, "b": 12.137, "c": 7.545}, "sites": [["Ti", "2a", 0, 0, 0], ["Ti", "4i", 0, 0.3324, 0], ["Ti", "4j", 0, 0.3308, 0.5], ["Pd", "4l", 0, 0.5, 0.2637], ["Pd", "8n", 0, 0.1659, 0.2516], ["Al", "2d", 0, 0, 0.5]], "relaxed_in": "r²SCAN", "starting_structure": "a calculated one from the Alexandria database"}, "ground_state": {"method": "r²SCAN", "program": "dft", "energy_above_hull_meV_per_atom": 24, "magnetic_order": "ferrimagnetic", "kind_of_order_is_decided_in_this_method": false}, "notes_on_the_results": {"notes": ["The anisotropy is not settled, since the spins' response to spin–orbit coupling could not be solved.", "The remaining notes are on the crystal's structure and ground state.", "Another structure of this formula, one from Alexandria in space group Immm, lies 11 meV per atom below the crystal.", "The magnetic order is undecided, since the lowest states are too close to rank with confidence."]}, "run_times": {"this_calculation": ["r²SCAN single point with force-theorem magnetic anisotropy (12 atoms, 270 k-points, spin-polarised): 97 s on 16 vCPUs (Intel Xeon).", "pymatgen, Ewald sums of magnetic dipoles: 1 s on 4 vCPUs (AMD EPYC).", "r²SCAN single point with force-theorem magnetic anisotropy, stopped by an error (12 atoms, 270 k-points, 2,160-point k-mesh for the non-self-consistent bands, spin-polarised): 8.6 min on 16 vCPUs (Intel Xeon).", "Together these used 2.7 vCPU-hours."]}}